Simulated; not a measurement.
{"formula": "FeSe", "space_group": "P4/nmm", "property": "band gap", "method": {"name": "HSE06, without phonons or spin–orbit coupling", "program": "The DFT code for HSE06 without symmetry, with its own PAW data, and the DFT code for the rest", "known_error": "In our tests on 44 magnetic insulators of 3d metals, HSE06 missed the measured gap, mostly an edge of absorption, by 0.7 eV on average, and was usually too wide."}, "notes": ["Whether the gap is direct is judged in the zone of the magnetic cell, which is twice as large as the crystal's primitive cell and folds its bands.", "HSE06 can open a false gap in a magnetic chalcogenide, pnictide or intermetallic compound of V, Cr, Fe, Co or Ni that is really a metal, or make a real gap far too wide: in one of our tests three times the measured one.", "The remaining notes are on the crystal's structure and ground state.", "In square sheets of Fe in tetrahedra, r²SCAN gives moments that are too large, and often a gap. Real crystals with such sheets are mostly metals, with smaller moments or, as in FeSe and LiFeAs, no magnetic order.", "r²SCAN+rVV10 can choose the wrong magnetic order, or give one to a crystal that really has none."], "caution": "The crystal's structure or ground state is in some doubt; see the notes after the results.", "values": {"band_gap_eV": 2.04, "gap_type": "indirect", "least_direct_gap_eV": 2.08}, "structure": {"origin_choice": 2, "cell": {"a": 3.91, "c": 5.496}, "sites": [["Fe", "2a", 0.75, 0.25, 0], ["Se", "2c", 0.25, 0.25, 0.2609]], "relaxed_in": "r²SCAN+rVV10", "starting_structure": "a measured one from the Crystallography Open Database"}, "ground_state": {"method": "r²SCAN+rVV10", "program": "dft", "energy_above_hull_meV_per_atom": 0, "band_gap_eV": 0.62, "magnetic_order": "antiferromagnetic"}, "notes_on_the_results": {"notes": ["HSE06 was run without symmetry, from five starts, in each of which it was first converged with the atoms moved at random by about 0.03 Å in each coordinate.", "Two of them reached the state that is given.", "That state lies 12 meV per atom below the one that HSE06 reaches from the usual start, with symmetry, on the same structure.", "Further starts, or a larger cell, might reach a lower state.", "The structure wasn't relaxed in HSE06's state, and any distortion would change the gap.", "If that state has less symmetry than the structure, an edge may lie at only some of the k-points that the structure makes equivalent.", "The remaining notes are on the crystal's structure and ground state.", "Its volume ends 7% larger than in the measured structure from which it began, which is beyond the usual error.", "Only estimates put some other structures of this formula higher, so one may still be lower. They rest partly on a stored DFT result in the DFT code's r²SCAN, shifted by a fit to the scale of the DFT code's r²SCAN+rVV10, and partly on structures that a learned potential relaxed, and DFT didn't.", "In its magnetic order, a distortion strains the crystal by up to 2.6%, which is averaged out in the structure that is given."]}, "run_times": {"this_property": ["HSE06 single point with band energies (8 atoms, 48 k-points, bands at 6 k-points, spin-polarised): 1.7 min on 16 vCPUs (Intel Xeon).", "HSE06 single point with band energies (8 atoms, 48 k-points, spin-polarised, from the usual start, bands at 6 k-points): 40 s on 16 vCPUs (Intel Xeon).", "HSE06 search for a lower state (8 atoms, 48 k-points, spin-polarised, without symmetry, with all 5 starts and their SCFs on moved atoms, bands at 12 k-points): 12 min on 16 vCPUs (Intel Xeon).", "Together these used 3.8 vCPU-hours."]}}